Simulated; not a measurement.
{"subject": "Diffusion of Zn along the Σ5 (310)[001] symmetric tilt boundary of Al (fcc)", "series": ["Solutes and the host's own atoms diffusing along the Σ5 (310)[001] symmetric tilt boundary of Al (fcc), in which the moving element changes", "Diffusion of Zn along grain boundaries of Al (fcc), in which the boundary changes", "Diffusion of Zn along the Σ5 (310)[001] symmetric tilt boundary of metals, in which the host changes"], "method": "Plane-wave PAW r²SCAN, at a cutoff of 360 eV, with no spin–orbit coupling, zero-point energy, tunnelling or entropy. The periodic cell has 176 sites and one defect, 10.2 Å from its images. Its size is fixed, as are the atoms at its second boundary, 14.3 Å away. The perfect crystal's cell has 108 sites, and meshes that are about as dense. A learned potential proposed the defect's forms and the hops between them, some of several atoms at once, within about 4.5 Å of the boundary. An optimiser of ours then relaxed on r²SCAN's forces the forms that might be lowest, and the forms and saddles of the lowest routes, aiming at 0.03 eV/Å, on 4 k-points and with a Gaussian smearing of 0.25 eV. Those runs had no spin. Hops in which atoms pass from site to site in a ring round the cell were left out. Each relaxed hop was traced from end to end, in steps that move no atom by more than about 1 Å, so a short one may have no points but its ends and its top. No frequencies were calculated. Each energy is a single point on 19 k-points, with a search for lower electronic states, extrapolated from a smearing of 0.15 eV. There the program solves a few k-points and interpolates to the rest, and the search's trials take a coarser mesh. The other methods are such single points on r²SCAN's deciding structures, on 19 k-points, scaled to their own volume of Al: PBEsol (300 eV, lengths × 1.0048) and RPBE (300 eV, lengths × 1.0177). Lengths, charges and moments are r²SCAN's. A route is a chain of hops that carries Zn on without end, at least partly along the named direction, and its migration barrier is its highest point over that defect's lowest form. A guest and its vacancy or extra atom travel together, within about half the cell's width, so routes on which they part are left out. Each activation energy counts from the lowest state in its own cell, so where the boundary binds the mover it can have a higher one than the crystal and still carry more. An activation energy adds the cost of forming that defect from the lowest state of Zn in the same cell, with the host's atoms taken from or given to the perfect crystal.", "known_errors": "In random cases without a gap, a second search, twice as hard and on another potential, changed the easiest direction's value by 0.03 eV on average (2% of the mean value), and by over 0.1 eV in 4 of 32, and the other direction's by 0.02 eV on average (1% of the mean value), and by over 0.1 eV in 3 of 32. In tests, mostly of metals' grain boundaries, a new search in a cell of about twice the area changed the easiest direction's value by 0.15 eV on average (8% of the mean value), and by over 0.1 eV in 7 of 12, and the other direction's by 0.13 eV on average (6% of the mean value), and by over 0.1 eV in 3 of 11. One ordered boundary or interface at 0 K isn't a real one, which is more disordered and has many routes.", "lab_check": "This sort missed its lab check, of activation energies in metals. Differences between guests in one metal were off by 0.41 eV, or 148% of their measured size. Differences between metals' self-diffusion were off by 0.50 eV, or 54% of their measured size. Most guests' measurements are of the triple product, which includes segregation, and were compared with the route's top over the guest in the perfect crystal. The median of three of our higher-energy boundaries stood for a polycrystal. Each was taken in its easiest direction, though a real polycrystal needs the harder ones too.", "clean_boundary": {"method": "r²SCAN", "crystal": "fcc", "sigma": 5, "disorientation_deg": 36.87, "energy_J_m2": 0.631, "excess_volume_A": 0.43, "work_of_separation_J_m2": 1.7, "roomiest_hole_radius_A": 2.3, "roomiest_hole_radius_in_the_bulk_A": 2.0, "repeat_in_coincidence_cells": 1, "found_by": "A search of 11,416 trials on interatomic potentials, ranked by the learned PET-MAD, varied the grains' slide, the boundary's number of atoms and its repeat, at the crystal's composition. r²SCAN relaxed the lowest candidates, and this is the lowest of those that ended soundly, or the simplest that ties with it."}, "in_the_perfect_crystal": [{"defect": "Zn on a site", "searched": {"PET-MAD": {"starts": 5, "forms": 1}, "r²SCAN": {"forms": 1}}, "forms": [{"form": "A", "Zn": {"neighbours_A": {"Al": [2.81, 2.81, 2.81, 2.82, 2.82, 2.82, 2.82, 2.82, 2.82, 2.82, 2.82, 2.82]}, "next_atom_beyond_those_A": 3.99, "Voronoi_volume_A3": 15.8, "from_the_nearest_Al_site_A": 0.01}, "over_the_lowest_form_eV": {"r²SCAN": 0.0}}], "lowest_form_over_the_lowest_state_of_Zn_here_eV": {"r²SCAN": 0.0, "PBEsol": 0.0, "RPBE": 0.0}}, {"defect": "Zn in place of Al, with one Al vacancy", "searched": {"PET-MAD": {"starts": 20, "forms": 6, "paths": 18}, "r²SCAN": {"forms": 6, "paths": 2, "further_tops_looked_at": 4}}, "forms": [{"form": "A", "Zn": {"neighbours_A": {"Al": [2.75, 2.76, 2.76, 2.76, 2.81, 2.82, 2.84, 2.84, 2.84, 2.84, 2.86]}, "next_atom_beyond_those_A": 3.93, "Voronoi_volume_A3": 16.8, "from_the_nearest_Al_site_A": 0.06}, "emptiest_Al_site_before_it_was_emptied": {"neighbours_A": {"Al": [2.82, 2.82, 2.82, 2.82, 2.82, 2.82, 2.82, 2.82, 2.82, 2.82, 2.82, 2.82]}, "next_atom_beyond_those_A": 3.99, "Voronoi_volume_A3": 15.9}, "nearest_atom_to_that_site_now_A": 2.77, "Zn_to_that_A": 2.77, "over_the_lowest_form_eV": {"r²SCAN": 0.0}}, {"form": "B", "Zn": {"neighbours_A": {"Al": [2.82, 2.82, 2.82, 2.82, 2.82, 2.82, 2.82, 2.82, 2.82, 2.82, 2.83, 2.83]}, "next_atom_beyond_those_A": 3.99, "Voronoi_volume_A3": 15.9, "from_the_nearest_Al_site_A": 0.01}, "emptiest_Al_site_before_it_was_emptied": {"neighbours_A": {"Al": [2.82, 2.82, 2.82, 2.82, 2.82, 2.82, 2.82, 2.82, 2.82, 2.82, 2.82, 2.82]}, "next_atom_beyond_those_A": 3.99, "Voronoi_volume_A3": 15.9}, "nearest_atom_to_that_site_now_A": 2.78, "Zn_to_that_A": 7.47, "over_the_lowest_form_eV": {"r²SCAN": 0.05}}], "lowest_form_over_the_lowest_state_of_Zn_here_eV": {"r²SCAN": 0.69, "PBEsol": 0.73, "RPBE": 0.6}, "main_hops": [{"hop": 1, "between_forms": ["A", "A"], "atoms_that_move_A": [["Zn", 2.71]], "Zn_at_the_top": {"neighbours_A": {"Al": [2.53, 2.53, 2.53, 2.53]}, "next_atom_beyond_those_A": 3.07, "Voronoi_volume_A3": 19.5}, "top_over_its_two_ends_eV": {"r²SCAN": [0.46, 0.46]}, "top_over_the_lowest_form_eV": {"r²SCAN": 0.46}}, {"hop": 2, "between_forms": ["A", "A"], "atoms_that_move_A": [["Al", 2.71]], "Al_at_the_top": {"neighbours_A": {"Zn": [2.53], "Al": [2.58, 2.59, 2.62, 3.01, 3.01, 3.12, 3.12]}, "next_atom_beyond_those_A": 3.63, "Voronoi_volume_A3": 19.9}, "top_over_its_two_ends_eV": {"r²SCAN": [0.71, 0.71]}, "top_over_the_lowest_form_eV": {"r²SCAN": 0.71}}], "lowest_route_in_any_direction": {"hops_in_a_repeat": 4, "repeat_A": 2.83, "highest_hop": 2, "migration_barrier_eV": {"r²SCAN": 0.71, "PBEsol": 0.56, "RPBE": 0.57}}}, {"defect": "Zn as an interstitial, or on a site beside an interstitial Al atom", "not_calculated": "The learned potential put this defect's forms, and any routes that it found, over 1 eV above another's."}], "at_the_boundary": [{"defect": "Zn on a site", "searched": {"PET-MAD": {"starts": 24, "forms": 8}, "r²SCAN": {"forms": 4}}, "forms": [{"form": "A", "Zn": {"height_A": 1.3, "neighbours_A": {"Al": [2.53, 2.68, 2.7, 2.7, 2.73, 2.77, 2.82, 2.82, 2.99, 2.99]}, "next_atom_beyond_those_A": 3.85, "Voronoi_volume_A3": 16.5, "from_the_nearest_Al_site_A": 0.03}, "over_the_lowest_form_eV": {"r²SCAN": 0.0}}], "lowest_form_over_the_lowest_state_of_Zn_here_eV": {"r²SCAN": 0.0, "PBEsol": 0.0, "RPBE": 0.0}}, {"defect": "Zn in place of Al, with one Al vacancy", "searched": {"PET-MAD": {"starts": 175, "forms": 177, "paths": 819}, "r²SCAN": {"forms": 19, "paths": 14, "further_tops_looked_at": 33}}, "forms": [{"form": "A", "Zn": {"height_A": 0.01, "neighbours_A": {"Al": [2.65, 2.66, 2.66, 2.67, 2.67, 2.67, 2.69, 2.83, 2.84]}, "next_atom_beyond_those_A": 3.79, "Voronoi_volume_A3": 16.0, "from_the_nearest_Al_site_A": 0.02}, "emptiest_Al_site_before_it_was_emptied": {"height_A": 1.29, "neighbours_A": {"Al": [2.57, 2.71, 2.73, 2.73, 2.77, 2.79, 2.83, 2.83, 2.97, 2.97]}, "next_atom_beyond_those_A": 3.87, "Voronoi_volume_A3": 16.9}, "nearest_atom_to_that_site_now_A": 2.22, "Zn_to_that_A": 2.79, "over_the_lowest_form_eV": {"r²SCAN": 0.0}}, {"form": "B", "Zn": {"height_A": 1.32, "neighbours_A": {"Al": [2.54, 2.68, 2.68, 2.71, 2.72, 2.77, 2.78, 2.83, 2.92]}, "next_atom_beyond_those_A": 3.84, "Voronoi_volume_A3": 18.2, "from_the_nearest_Al_site_A": 0.06}, "emptiest_Al_site_before_it_was_emptied": {"height_A": 0.0, "neighbours_A": {"Al": [2.87, 2.87, 2.97, 2.97, 2.97, 2.97, 3.15, 3.15, 3.18, 3.18, 3.18, 3.18, 3.25, 3.25]}, "next_atom_beyond_those_A": 3.99, "Voronoi_volume_A3": 19.9}, "nearest_atom_to_that_site_now_A": 2.84, "Zn_to_that_A": 3.03, "over_the_lowest_form_eV": {"r²SCAN": 0.06}}, {"form": "C", "Zn": {"height_A": 1.31, "neighbours_A": {"Al": [2.52, 2.68, 2.68, 2.69, 2.72, 2.76, 2.81, 2.82, 2.98, 2.98]}, "next_atom_beyond_those_A": 3.82, "Voronoi_volume_A3": 16.4, "from_the_nearest_Al_site_A": 0.06}, "emptiest_Al_site_before_it_was_emptied": {"height_A": 1.29, "neighbours_A": {"Al": [2.57, 2.71, 2.73, 2.73, 2.77, 2.79, 2.83, 2.83, 2.97, 2.97]}, "next_atom_beyond_those_A": 3.87, "Voronoi_volume_A3": 16.9}, "nearest_atom_to_that_site_now_A": 2.25, "Zn_to_that_A": 4.03, "over_the_lowest_form_eV": {"r²SCAN": 0.08}}, {"form": "D", "Zn": {"height_A": 0.0, "neighbours_A": {"Al": [2.69, 2.69, 2.71, 2.71, 2.72, 2.72, 2.76, 2.77, 2.83]}, "next_atom_beyond_those_A": 3.89, "Voronoi_volume_A3": 18.0, "from_the_nearest_Al_site_A": 0.04}, "emptiest_Al_site_before_it_was_emptied": {"height_A": 0.0, "neighbours_A": {"Al": [2.87, 2.87, 2.97, 2.97, 2.97, 2.97, 3.15, 3.15, 3.18, 3.18, 3.18, 3.18, 3.25, 3.25]}, "next_atom_beyond_those_A": 3.99, "Voronoi_volume_A3": 19.9}, "nearest_atom_to_that_site_now_A": 2.85, "Zn_to_that_A": 2.9, "over_the_lowest_form_eV": {"r²SCAN": 0.09}}, {"form": "E", "Zn": {"height_A": 1.32, "neighbours_A": {"Al": [2.48, 2.64, 2.67, 2.67, 2.68, 2.74, 2.74, 2.95, 2.96]}, "next_atom_beyond_those_A": 3.8, "Voronoi_volume_A3": 16.4, "from_the_nearest_Al_site_A": 0.06}, "emptiest_Al_site_before_it_was_emptied": {"height_A": 0.0, "neighbours_A": {"Al": [2.73, 2.73, 2.74, 2.74, 2.74, 2.74, 2.79, 2.79, 2.87, 2.87]}, "next_atom_beyond_those_A": 3.9, "Voronoi_volume_A3": 16.3}, "nearest_atom_to_that_site_now_A": 2.52, "Zn_to_that_A": 2.85, "over_the_lowest_form_eV": {"r²SCAN": 0.13}}, {"form": "F", "Zn": {"height_A": 1.37, "neighbours_A": {"Al": [2.57, 2.63, 2.68, 2.69, 2.76, 2.83, 2.88, 2.99, 3.19]}, "next_atom_beyond_those_A": 3.57, "Voronoi_volume_A3": 18.5, "from_the_nearest_Al_site_A": 0.23}, "emptiest_Al_site_before_it_was_emptied": {"height_A": 3.03, "neighbours_A": {"Al": [2.73, 2.73, 2.8, 2.81, 2.81, 2.84, 2.84, 2.85, 2.85, 2.86, 2.86, 3.25]}, "next_atom_beyond_those_A": 3.95, "Voronoi_volume_A3": 16.3}, "nearest_atom_to_that_site_now_A": 2.51, "Zn_to_that_A": 2.52, "over_the_lowest_form_eV": {"r²SCAN": 0.22}}, {"form": "G", "Zn": {"height_A": 2.41, "neighbours_A": {"Al": [2.66, 2.71, 2.78, 2.79, 2.81, 2.81, 2.82, 2.83, 2.83, 2.84, 3.34]}, "next_atom_beyond_those_A": 3.99, "Voronoi_volume_A3": 17.2, "from_the_nearest_Al_site_A": 0.04}, "emptiest_Al_site_before_it_was_emptied": {"height_A": 0.0, "neighbours_A": {"Al": [2.87, 2.87, 2.97, 2.97, 2.97, 2.97, 3.15, 3.15, 3.18, 3.18, 3.18, 3.18, 3.25, 3.25]}, "next_atom_beyond_those_A": 3.99, "Voronoi_volume_A3": 19.9}, "nearest_atom_to_that_site_now_A": 2.82, "Zn_to_that_A": 3.21, "over_the_lowest_form_eV": {"r²SCAN": 0.23}}, {"form": "H", "Zn": {"height_A": 2.96, "neighbours_A": {"Al": [2.68, 2.69, 2.74, 2.76, 2.81, 2.83, 2.86, 2.88, 2.9, 2.91, 3.24]}, "next_atom_beyond_those_A": 3.91, "Voronoi_volume_A3": 17.3, "from_the_nearest_Al_site_A": 0.11}, "emptiest_Al_site_before_it_was_emptied": {"height_A": 1.29, "neighbours_A": {"Al": [2.57, 2.71, 2.73, 2.73, 2.77, 2.79, 2.83, 2.83, 2.97, 2.97]}, "next_atom_beyond_those_A": 3.87, "Voronoi_volume_A3": 16.9}, "nearest_atom_to_that_site_now_A": 2.26, "Zn_to_that_A": 2.61, "over_the_lowest_form_eV": {"r²SCAN": 0.23}}, {"form": "I", "Zn": {"height_A": 2.44, "neighbours_A": {"Al": [2.69, 2.73, 2.73, 2.77, 2.8, 2.8, 2.8, 2.81, 2.81, 2.84]}, "next_atom_beyond_those_A": 3.45, "Voronoi_volume_A3": 16.5, "from_the_nearest_Al_site_A": 0.07}, "emptiest_Al_site_before_it_was_emptied": {"height_A": 1.29, "neighbours_A": {"Al": [2.57, 2.71, 2.73, 2.73, 2.77, 2.79, 2.83, 2.83, 2.97, 2.97]}, "next_atom_beyond_those_A": 3.87, "Voronoi_volume_A3": 16.9}, "nearest_atom_to_that_site_now_A": 2.25, "Zn_to_that_A": 4.49, "over_the_lowest_form_eV": {"r²SCAN": 0.25}}], "lowest_form_over_the_lowest_state_of_Zn_here_eV": {"r²SCAN": 0.48, "PBEsol": 0.49, "RPBE": 0.45}, "main_hops": [{"hop": 1, "between_forms": ["F", "H"], "atoms_that_move_A": [["Zn", 2.41]], "Zn_at_the_top": {"height_A": 2.06, "neighbours_A": {"Al": [2.53, 2.59, 2.67, 2.69, 2.73]}, "next_atom_beyond_those_A": 3.18, "Voronoi_volume_A3": 19.8}, "top_over_its_two_ends_eV": {"r²SCAN": [0.23, 0.21]}, "top_over_the_lowest_form_eV": {"r²SCAN": 0.44}}, {"hop": 2, "between_forms": ["one that isn't listed", "C"], "atoms_that_move_A": [["Al", 2.85]], "Al_at_the_top": {"height_A": 1.14, "neighbours_A": {"Al": [2.58, 2.62, 2.68, 2.8, 2.83, 3.09], "Zn": [2.89]}, "next_atom_beyond_those_A": 3.37, "Voronoi_volume_A3": 20.0}, "top_over_the_lowest_form_eV": {"r²SCAN": 0.46}}, {"hop": 3, "between_forms": ["one that isn't listed", "H"], "atoms_that_move_A": [["Al", 1.51]], "Al_at_the_top": {"height_A": 1.21, "neighbours_A": {"Zn": [2.64], "Al": [2.65, 2.74, 2.8, 2.85, 2.97, 3.07, 3.18, 3.2]}, "next_atom_beyond_those_A": 3.37, "Voronoi_volume_A3": 19.7}, "top_over_the_lowest_form_eV": {"r²SCAN": 0.47}}, {"hop": 4, "between_forms": ["one that isn't listed", "one that isn't listed"], "atoms_that_move_A": [["Al", 1.71]], "Al_at_the_top": {"height_A": 1.16, "neighbours_A": {"Zn": [2.54], "Al": [2.66, 2.7, 2.8, 2.8, 2.82, 3.06]}, "next_atom_beyond_those_A": 3.43, "Voronoi_volume_A3": 19.9}, "top_over_the_lowest_form_eV": {"r²SCAN": 0.49}}, {"hop": 5, "between_forms": ["F", "C"], "atoms_that_move_A": [["Al", 2.42]], "Al_at_the_top": {"height_A": 1.92, "neighbours_A": {"Al": [2.6, 2.64, 2.76, 2.77], "Zn": [2.69]}, "next_atom_beyond_those_A": 3.14, "Voronoi_volume_A3": 20.3}, "top_over_its_two_ends_eV": {"r²SCAN": [0.28, 0.41]}, "top_over_the_lowest_form_eV": {"r²SCAN": 0.5}}, {"hop": 6, "between_forms": ["one that isn't listed", "one that isn't listed"], "atoms_that_move_A": [["Zn", 2.58]], "Zn_at_the_top": {"height_A": 1.1, "neighbours_A": {"Al": [2.6, 2.6, 2.65, 2.65, 2.71]}, "next_atom_beyond_those_A": 3.33, "Voronoi_volume_A3": 20.2}, "top_over_the_lowest_form_eV": {"r²SCAN": 0.59}}, {"hop": 7, "between_forms": ["one that isn't listed", "G"], "atoms_that_move_A": [["Al", 2.72]], "Al_at_the_top": {"height_A": 0.05, "neighbours_A": {"Zn": [2.6], "Al": [2.66, 2.8, 2.83, 2.83, 2.89, 2.94]}, "next_atom_beyond_those_A": 3.37, "Voronoi_volume_A3": 21.8}, "top_over_the_lowest_form_eV": {"r²SCAN": 0.61}}, {"hop": 8, "between_forms": ["A", "E"], "atoms_that_move_A": [["Zn", 2.84]], "Zn_at_the_top": {"height_A": 0.77, "neighbours_A": {"Al": [2.45, 2.5, 2.5]}, "next_atom_beyond_those_A": 2.82, "Voronoi_volume_A3": 19.2}, "top_over_its_two_ends_eV": {"r²SCAN": [0.62, 0.49]}, "top_over_the_lowest_form_eV": {"r²SCAN": 0.62}}, {"hop": 9, "between_forms": ["I", "G"], "atoms_that_move_A": [["Al", 2.91]], "Al_at_the_top": {"height_A": 0.83, "neighbours_A": {"Al": [2.54, 2.6, 2.7, 2.8, 2.92, 2.94]}, "next_atom_beyond_those_A": 3.37, "Voronoi_volume_A3": 22.1}, "top_over_its_two_ends_eV": {"r²SCAN": [0.47, 0.49]}, "top_over_the_lowest_form_eV": {"r²SCAN": 0.72}}], "lowest_route_along_[001]": {"hops_in_a_repeat": 12, "repeat_A": {"[001]": 3.99, "[1-30]": 0.0}, "highest_hop": 5, "migration_barrier_eV": {"r²SCAN": 0.5, "PBEsol": 0.41, "RPBE": 0.38}}, "lowest_route_along_[1-30]": {"hops_in_a_repeat": 11, "repeat_A": {"[001]": 0.0, "[1-30]": 6.32}, "highest_hop": 9, "migration_barrier_eV": {"r²SCAN": 0.72, "PBEsol": 0.75, "RPBE": 0.6}}}, {"defect": "Zn as an interstitial, or on a site beside an interstitial Al atom", "searched": {"PET-MAD": {"starts": 134, "forms": 80, "paths": 1040}, "r²SCAN": {"forms": 6, "paths": 7, "further_tops_looked_at": 6}}, "forms": [{"form": "A", "Zn": {"height_A": 0.04, "neighbours_A": {"Al": [2.51, 2.53, 2.55, 2.57, 2.58, 2.58, 2.59, 2.81, 2.82, 3.14, 3.26]}, "next_atom_beyond_those_A": 4.1, "Voronoi_volume_A3": 13.9, "from_the_nearest_Al_site_A": 2.25}, "over_the_lowest_form_eV": {"r²SCAN": 0.0}}, {"form": "B", "Zn": {"height_A": 1.26, "neighbours_A": {"Al": [2.55, 2.58, 2.59, 2.64, 2.66, 2.8, 2.82, 2.86, 2.99]}, "next_atom_beyond_those_A": 3.41, "Voronoi_volume_A3": 16.4, "from_the_nearest_Al_site_A": 0.4}, "Al_atom_farthest_off_a_site": {"height_A": 0.24, "neighbours_A": {"Al": [2.56, 2.6, 2.64, 2.64, 2.66, 2.69, 2.82, 2.84, 2.9], "Zn": [2.59]}, "next_atom_beyond_those_A": 3.45, "Voronoi_volume_A3": 14.7, "from_the_nearest_Al_site_A": 2.15}, "Zn_to_that_A": 2.59, "host_atoms_well_off_their_sites": 1, "over_the_lowest_form_eV": {"r²SCAN": 0.16}}, {"form": "C", "Zn": {"height_A": 1.9, "neighbours_A": {"Al": [2.65, 2.68, 2.74, 2.74, 2.74, 2.77, 2.8, 2.8, 2.81, 2.91]}, "next_atom_beyond_those_A": 3.34, "Voronoi_volume_A3": 16.4, "from_the_nearest_Al_site_A": 0.11}, "Al_atom_farthest_off_a_site": {"height_A": 0.18, "neighbours_A": {"Al": [2.55, 2.6, 2.63, 2.64, 2.65, 2.65, 2.66, 2.85, 2.88, 2.88]}, "next_atom_beyond_those_A": 3.38, "Voronoi_volume_A3": 14.7, "from_the_nearest_Al_site_A": 2.17}, "Zn_to_that_A": 4.62, "host_atoms_well_off_their_sites": 1, "over_the_lowest_form_eV": {"r²SCAN": 0.29}}, {"form": "D", "Zn": {"height_A": 0.59, "neighbours_A": {"Al": [2.61, 2.64, 2.68, 2.73, 2.76, 2.79, 2.8, 2.83, 2.85, 2.97]}, "next_atom_beyond_those_A": 3.48, "Voronoi_volume_A3": 16.5, "from_the_nearest_Al_site_A": 1.59}, "host_atoms_well_off_their_sites": 3, "over_the_lowest_form_eV": {"r²SCAN": 0.56}}], "lowest_form_over_the_lowest_state_of_Zn_here_eV": {"r²SCAN": 0.26, "PBEsol": 0.15, "RPBE": 0.23}, "main_hops": [{"hop": 1, "between_forms": ["A", "B"], "atoms_that_move_A": [["Al", 2.1], ["Zn", 2.06]], "Zn_at_the_top": {"height_A": 0.67, "neighbours_A": {"Al": [2.52, 2.52, 2.55, 2.6, 2.65, 2.71, 2.79]}, "next_atom_beyond_those_A": 3.12, "Voronoi_volume_A3": 15.9}, "top_over_its_two_ends_eV": {"r²SCAN": [0.3, 0.14]}, "top_over_the_lowest_form_eV": {"r²SCAN": 0.3}}, {"hop": 2, "between_forms": ["B", "B"], "atoms_that_move_A": [["Al", 2.42], ["Al", 2.42]], "Al_at_the_top": {"height_A": 0.53, "neighbours_A": {"Zn": [2.55], "Al": [2.6, 2.61, 2.72, 2.79, 2.8, 2.81, 2.94, 3.02, 3.13]}, "next_atom_beyond_those_A": 3.44, "Voronoi_volume_A3": 16.6}, "top_over_its_two_ends_eV": {"r²SCAN": [0.25, 0.25]}, "top_over_the_lowest_form_eV": {"r²SCAN": 0.41}}, {"hop": 3, "between_forms": ["D", "A"], "atoms_that_move_A": [["Al", 1.56], ["Al", 1.53], ["Al", 1.31], ["Al", 0.82]], "Al_at_the_top": {"height_A": 2.13, "neighbours_A": {"Al": [2.61, 2.62, 2.64, 2.67, 2.72, 2.74, 2.83, 2.97, 2.99]}, "next_atom_beyond_those_A": 3.33, "Voronoi_volume_A3": 16.6}, "top_over_its_two_ends_eV": {"r²SCAN": [0.12, 0.68]}, "top_over_the_lowest_form_eV": {"r²SCAN": 0.68}}, {"hop": 4, "between_forms": ["D", "C"], "atoms_that_move_A": [["Zn", 1.69], ["Al", 1.66], ["Al", 1.23], ["Al", 0.81]], "Zn_at_the_top": {"height_A": 1.36, "neighbours_A": {"Al": [2.57, 2.62, 2.67, 2.68, 2.69, 2.81, 2.96, 3.02, 3.24]}, "next_atom_beyond_those_A": 3.34, "Voronoi_volume_A3": 17.3}, "top_over_its_two_ends_eV": {"r²SCAN": [0.17, 0.44]}, "top_over_the_lowest_form_eV": {"r²SCAN": 0.74}}], "lowest_route_along_[001]": {"hops_in_a_repeat": 3, "repeat_A": {"[001]": 4.0, "[1-30]": 0.0}, "highest_hop": 2, "migration_barrier_eV": {"r²SCAN": 0.41, "PBEsol": 0.35, "RPBE": 0.27}}, "lowest_route_along_[1-30]": {"hops_in_a_repeat": 5, "repeat_A": {"[001]": 0.0, "[1-30]": 6.32}, "highest_hop": 4, "migration_barrier_eV": {"r²SCAN": 0.74, "PBEsol": 0.67, "RPBE": 0.49}}}], "result": {"in the perfect crystal": {"carried_in_r²SCAN_by": "Zn in place of Al, with one Al vacancy", "activation_energy_eV": {"r²SCAN": 1.41, "PBEsol": 1.29, "RPBE": 1.17}}, "along [001]": {"carried_in_r²SCAN_by": "Zn as an interstitial, or on a site beside an interstitial Al atom", "activation_energy_eV": {"r²SCAN": 0.66, "PBEsol": 0.5, "RPBE": 0.5}}, "along [1-30]": {"carried_in_r²SCAN_by": "Zn as an interstitial, or on a site beside an interstitial Al atom", "activation_energy_eV": {"r²SCAN": 1.0, "PBEsol": 0.82, "RPBE": 0.72}}, "segregation_energy_eV_negative_if_bound": {"r²SCAN": -0.19, "PBEsol": -0.15, "RPBE": -0.13}, "easiest_top_over_the_lowest_state_in_the_perfect_crystal_eV": {"r²SCAN": 0.47, "PBEsol": 0.35, "RPBE": 0.37}, "easiest_direction_less_the_perfect_crystal_eV": {"r²SCAN": -0.74, "PBEsol": -0.79, "RPBE": -0.67}, "agreement": "The methods agree on the sign. In r²SCAN, PBEsol and RPBE the activation energy is lower along the boundary. They span 0.12 eV, or 15% of the largest.", "with_the_segregation_energy_counted": {"about": "That difference plus the segregation energy is the change in the activation energy of the flux of Zn, while it's dilute and in equilibrium with the perfect crystal. A strongly bound one soon fills its sites, and then gains less.", "easiest_direction_less_the_perfect_crystal_eV": {"r²SCAN": -0.93, "PBEsol": -0.94, "RPBE": -0.8}, "agreement": "The methods agree on the sign. In r²SCAN, PBEsol and RPBE that flux has a lower activation energy along the boundary. They span 0.14 eV, or 15% of the largest."}, "log10_rates": {"about": "The common logarithm of (kT/h) exp(−E/kT), per second, with that activation energy as E. The prefactor is assumed, and entropies and correlation are left out, so it may be off by a few powers of ten.", "at_100_C": {"easiest direction": {"r²SCAN": 4.0, "PBEsol": 6.1, "RPBE": 6.1, "spread": 2.1}, "perfect crystal": {"r²SCAN": -6.2, "PBEsol": -4.5, "RPBE": -2.9, "spread": 3.3}}, "at_400_C": {"easiest direction": {"r²SCAN": 8.2, "PBEsol": 9.4, "RPBE": 9.4, "spread": 1.2}, "perfect crystal": {"r²SCAN": 2.6, "PBEsol": 3.5, "RPBE": 4.4, "spread": 1.8}}}}, "structures": {"of": "Zn as an interstitial, or on a site beside an interstitial Al atom, at the boundary, relaxed in r²SCAN", "cell_A": [[7.9893, 6.3161, 0.0], [-7.9893, 6.3161, 0.0], [0.0, 0.0, 28.652]], "boundary_at_z_A": 14.33, "symbols": "Al Al Al Al Al Al Al Al Al Al Al Al Al Al Al Al Al Al Al Al Al Al Al Al Al Al Al Al Al Al Al Al Al Al Al Al Al Al Al Al Al Al Al Al Al Al Al Al Al Al Al Al Al Al Al Al Al Al Al Al Al Al Al Al Al Al Al Al Al Al Al Al Al Al Al Al Al Al Al Al Al Al Al Al Al Al Al Al Al Al Al Al Al Al Al Al Al Al Al Al Al Al Al Al Al Al Al Al Al Al Al Al Al Al Al Al Al Al Al Al Al Al Al Al Al Al Al Al Al Al Al Al Al Al Al Al Al Al Al Al Al Al Al Al Al Al Al Al Al Al Al Al Al Al Al Al Al Al Al Al Al Al Al Al Al Al Al Al Al Al Al Al Al Al Al Al Zn", "lowest_form_A": [[-1.0, 7.19, 0.0], [-3.0, 9.24, 0.0], [-3.0, 11.72, 1.29], [-1.0, 9.78, 1.79], [-1.0, 9.78, 26.86], [-3.0, 11.72, 27.37], [3.0, 0.87, 0.0], [1.0, 2.93, 0.0], [1.0, 5.41, 1.29], [3.0, 3.46, 1.79], [3.0, 3.46, 26.86], [1.0, 5.41, 27.37], [3.0, 7.19, 0.0], [1.0, 9.24, 0.0], [1.0, 11.72, 1.29], [3.0, 9.78, 1.79], [3.0, 9.78, 26.86], [1.0, 11.72, 27.37], [6.99, 7.19, 0.0], [4.99, 9.24, 0.0], [4.99, 11.72, 1.29], [6.99, 9.78, 1.79], [6.99, 9.78, 26.86], [4.99, 11.72, 27.37], [-3.0, 7.89, 2.37], [-1.0, 12.34, 3.03], [-2.99, 10.41, 3.71], [-1.0, 8.53, 4.29], [-2.99, 6.64, 4.94], [-0.99, 11.06, 5.56], [-2.99, 9.16, 6.19], [-0.99, 7.26, 6.82], [-2.99, 11.68, 7.47], [-0.99, 9.79, 8.09], [-2.98, 7.89, 8.71], [-0.98, 12.31, 9.36], [-2.98, 10.41, 10.0], [-0.98, 8.54, 10.59], [-2.95, 6.61, 11.18], [-0.98, 11.06, 11.93], [-2.99, 9.19, 12.5], [-1.02, 7.21, 13.03], [-2.99, 11.72, 14.38], [-1.02, 9.65, 14.32], [-1.01, 7.2, 15.62], [-2.99, 9.17, 16.14], [-0.98, 11.04, 16.72], [-2.96, 6.59, 17.45], [-0.99, 8.53, 18.06], [-2.99, 10.4, 18.65], [-0.99, 12.29, 19.29], [-2.99, 7.88, 19.94], [-0.99, 9.78, 20.56], [-2.99, 11.68, 21.19], [-1.0, 7.26, 21.83], [-2.99, 9.15, 22.46], [-1.0, 11.05, 23.09], [-2.99, 6.63, 23.72], [-1.0, 8.52, 24.37], [-2.99, 10.41, 24.94], [-1.0, 12.34, 25.62], [-3.0, 7.88, 26.28], [1.0, 1.57, 2.37], [3.0, 6.03, 3.03], [1.0, 4.1, 3.72], [3.0, 2.21, 4.29], [1.0, 0.32, 4.93], [3.0, 4.74, 5.56], [1.0, 2.84, 6.2], [3.0, 0.94, 6.82], [1.0, 5.38, 7.44], [3.01, 3.47, 8.08], [1.0, 1.57, 8.73], [2.99, 6.0, 9.33], [1.01, 4.14, 9.93], [3.01, 2.22, 10.57], [1.01, 0.31, 11.32], [3.03, 4.75, 11.92], [1.01, 2.98, 12.36], [3.19, 0.87, 13.0], [1.01, 5.48, 14.34], [2.98, 3.39, 14.32], [3.15, 0.88, 15.65], [1.01, 2.93, 16.28], [3.02, 4.73, 16.73], [1.01, 0.29, 17.36], [3.01, 2.2, 18.08], [1.0, 4.12, 18.71], [3.0, 5.98, 19.31], [1.01, 1.56, 19.93], [3.01, 3.46, 20.57], [1.0, 5.37, 21.21], [3.0, 0.94, 21.83], [1.0, 2.83, 22.45], [3.0, 4.74, 23.09], [1.0, 0.32, 23.72], [3.0, 2.2, 24.36], [1.0, 4.09, 24.94], [3.0, 6.02, 25.62], [1.0, 1.57, 26.28], [1.0, 7.89, 2.37], [3.0, 12.34, 3.03], [1.0, 10.41, 3.72], [3.0, 8.53, 4.29], [1.0, 6.64, 4.92], [3.0, 11.06, 5.56], [1.0, 9.16, 6.2], [3.0, 7.26, 6.82], [1.0, 11.68, 7.46], [3.0, 9.79, 8.09], [1.0, 7.89, 8.73], [2.99, 12.31, 9.36], [1.01, 10.43, 10.02], [2.99, 8.54, 10.59], [1.01, 6.6, 11.28], [3.0, 11.06, 11.93], [1.01, 9.15, 12.53], [3.04, 7.2, 13.03], [1.02, 11.46, 14.49], [3.05, 9.64, 14.32], [3.02, 7.2, 15.62], [1.01, 9.11, 16.15], [3.0, 11.04, 16.72], [1.01, 6.58, 17.38], [3.0, 8.53, 18.07], [1.01, 10.41, 18.65], [3.0, 12.29, 19.29], [1.01, 7.88, 19.92], [3.0, 9.78, 20.56], [1.0, 11.68, 21.19], [3.0, 7.26, 21.83], [1.0, 9.15, 22.45], [3.0, 11.05, 23.09], [1.0, 6.64, 23.73], [3.0, 8.52, 24.37], [1.0, 10.4, 24.94], [3.0, 12.34, 25.62], [1.0, 7.88, 26.28], [4.99, 7.89, 2.37], [6.99, 12.34, 3.03], [4.99, 10.41, 3.71], [6.99, 8.53, 4.29], [5.0, 6.64, 4.94], [6.99, 11.06, 5.56], [4.99, 9.16, 6.19], [7.0, 7.26, 6.82], [4.99, 11.68, 7.46], [6.99, 9.79, 8.08], [5.0, 7.89, 8.71], [7.01, 12.31, 9.33], [5.0, 10.41, 10.0], [7.0, 8.53, 10.57], [4.97, 6.61, 11.18], [6.98, 11.07, 11.92], [5.01, 9.19, 12.5], [6.82, 7.19, 13.01], [5.01, 11.72, 14.37], [7.04, 9.71, 14.32], [6.87, 7.2, 15.65], [5.01, 9.17, 16.15], [6.99, 11.05, 16.73], [4.97, 6.59, 17.44], [6.99, 8.52, 18.08], [5.0, 10.4, 18.65], [7.0, 12.3, 19.31], [5.0, 7.88, 19.94], [6.99, 9.78, 20.57], [5.0, 11.68, 21.19], [7.0, 7.25, 21.83], [4.99, 9.15, 22.46], [6.99, 11.06, 23.09], [5.0, 6.63, 23.72], [6.99, 8.52, 24.36], [5.0, 10.41, 24.94], [6.99, 12.34, 25.62], [5.0, 7.88, 26.28], [1.01, 1.38, 14.28]], "top_of_the_easiest_route_A": [[-1.0, 7.19, 0.0], [-3.0, 9.24, 0.0], [-3.0, 11.72, 1.29], [-1.0, 9.78, 1.79], [-1.0, 9.78, 26.86], [-3.0, 11.72, 27.37], [3.0, 0.87, 0.0], [1.0, 2.93, 0.0], [1.0, 5.41, 1.29], [3.0, 3.46, 1.79], [3.0, 3.46, 26.86], [1.0, 5.41, 27.37], [3.0, 7.19, 0.0], [1.0, 9.24, 0.0], [1.0, 11.72, 1.29], [3.0, 9.78, 1.79], [3.0, 9.78, 26.86], [1.0, 11.72, 27.37], [6.99, 7.19, 0.0], [4.99, 9.24, 0.0], [4.99, 11.72, 1.29], [6.99, 9.78, 1.79], [6.99, 9.78, 26.86], [4.99, 11.72, 27.37], [-3.0, 7.87, 2.37], [-1.0, 12.31, 3.03], [-2.99, 10.37, 3.71], [-0.99, 8.48, 4.28], [-2.99, 6.57, 4.92], [-0.99, 10.99, 5.55], [-2.99, 9.08, 6.18], [-0.99, 7.17, 6.8], [-2.98, 11.58, 7.45], [-0.98, 9.68, 8.06], [-2.98, 7.76, 8.7], [-0.98, 12.18, 9.35], [-2.96, 10.28, 9.98], [-0.98, 8.39, 10.52], [-3.0, 6.44, 11.2], [-0.98, 10.89, 11.92], [-2.92, 8.99, 12.49], [-2.99, 11.82, 14.53], [-0.97, 9.73, 14.4], [-2.37, 7.34, 14.85], [-3.0, 9.42, 16.27], [-0.97, 11.18, 16.77], [-2.98, 6.79, 17.44], [-0.98, 8.66, 18.05], [-2.98, 10.56, 18.72], [-0.98, 12.44, 19.32], [-2.98, 8.01, 19.94], [-0.98, 9.88, 20.57], [-2.98, 11.78, 21.21], [-0.98, 7.34, 21.82], [-2.98, 9.24, 22.45], [-0.99, 11.13, 23.1], [-2.98, 6.69, 23.72], [-0.99, 8.57, 24.36], [-2.99, 10.45, 24.94], [-0.99, 12.37, 25.63], [-2.99, 7.9, 26.28], [1.0, 1.55, 2.36], [3.0, 5.99, 3.03], [1.0, 4.05, 3.71], [3.0, 2.16, 4.28], [1.0, 0.26, 4.93], [3.01, 4.67, 5.56], [1.01, 2.76, 6.19], [3.01, 0.85, 6.81], [1.01, 5.26, 7.44], [3.02, 3.35, 8.08], [1.02, 1.44, 8.72], [3.02, 5.86, 9.33], [1.03, 3.94, 9.97], [3.04, 2.06, 10.58], [1.03, 0.12, 11.27], [3.05, 4.58, 11.88], [1.05, 2.62, 12.46], [3.06, 0.75, 13.08], [1.06, 5.02, 13.85], [3.12, 3.33, 14.3], [2.95, 1.03, 15.68], [1.0, 3.01, 16.11], [2.99, 4.87, 16.73], [1.01, 0.41, 17.43], [2.98, 2.36, 18.09], [0.98, 4.25, 18.59], [3.01, 6.11, 19.31], [1.01, 1.69, 19.93], [2.99, 3.58, 20.57], [1.01, 5.46, 21.18], [3.01, 1.03, 21.83], [1.01, 2.92, 22.45], [3.0, 4.81, 23.09], [1.01, 0.38, 23.73], [3.0, 2.26, 24.36], [1.01, 4.13, 24.94], [3.0, 6.06, 25.63], [1.0, 1.59, 26.28], [1.0, 7.87, 2.37], [3.0, 12.31, 3.03], [1.0, 10.37, 3.71], [3.0, 8.48, 4.28], [1.01, 6.57, 4.92], [3.0, 10.99, 5.56], [1.01, 9.07, 6.18], [3.01, 7.16, 6.81], [1.01, 11.58, 7.45], [3.0, 9.66, 8.08], [1.01, 7.76, 8.69], [3.0, 12.17, 9.33], [1.0, 10.28, 9.99], [2.99, 8.38, 10.58], [1.05, 6.44, 11.19], [2.99, 10.9, 11.88], [0.98, 8.99, 12.49], [2.99, 7.06, 13.08], [1.05, 11.81, 14.5], [2.93, 9.64, 14.31], [3.1, 7.34, 15.68], [1.06, 9.43, 16.27], [3.06, 11.19, 16.73], [1.04, 6.79, 17.44], [3.06, 8.68, 18.1], [1.03, 10.56, 18.72], [3.03, 12.42, 19.3], [1.03, 8.01, 19.94], [3.04, 9.9, 20.57], [1.02, 11.79, 21.21], [3.01, 7.35, 21.83], [1.01, 9.24, 22.46], [3.01, 11.13, 23.09], [1.01, 6.69, 23.72], [3.0, 8.57, 24.36], [1.01, 10.45, 24.94], [3.0, 12.37, 25.63], [1.0, 7.9, 26.28], [5.0, 7.87, 2.37], [6.99, 12.31, 3.03], [5.0, 10.37, 3.71], [7.0, 8.48, 4.28], [5.0, 6.57, 4.93], [7.0, 10.98, 5.56], [5.0, 9.07, 6.19], [7.0, 7.16, 6.82], [5.0, 11.57, 7.44], [7.01, 9.66, 8.08], [5.0, 7.75, 8.72], [7.01, 12.16, 9.31], [5.0, 10.26, 9.97], [7.01, 8.36, 10.58], [5.01, 6.44, 11.27], [7.01, 10.86, 11.82], [4.99, 8.94, 12.46], [7.01, 7.04, 13.05], [4.98, 11.33, 13.86], [7.02, 9.56, 14.25], [7.03, 7.3, 15.65], [5.04, 9.32, 16.11], [7.02, 11.46, 16.38], [5.04, 6.72, 17.43], [7.02, 8.7, 18.03], [5.06, 10.57, 18.6], [7.01, 12.43, 19.25], [5.03, 8.01, 19.93], [7.01, 9.9, 20.54], [5.02, 11.78, 21.18], [7.01, 7.35, 21.84], [5.01, 9.24, 22.45], [7.0, 11.13, 23.08], [5.01, 6.7, 23.73], [7.0, 8.57, 24.37], [5.0, 10.45, 24.94], [7.0, 12.37, 25.62], [5.0, 7.9, 26.28], [0.43, 7.34, 14.85], [-0.97, 7.0, 12.75]]}, "run_times": ["search for forms and paths on the learned potential PET-MAD, 19 runs (107 to 177 atoms): 2 to 1,056 s each on 8 vCPUs (AMD EPYC, Intel Xeon).", "search for forms and paths on the learned potential PET-MAD, 2 runs (175 to 177 atoms): 7,469 to 10,046 s each on 16 vCPUs (AMD EPYC).", "force constants on the learned potential PET-MAD, from which DFT's optimiser starts, 18 runs (175 to 177 atoms): 55 to 314 s each on 8 vCPUs (AMD EPYC, Intel Xeon).", "r²SCAN relaxations of forms, paths and saddles in the DFT code, 24 runs (175 to 177 atoms): 8 to 113 s each on one H100.", "r²SCAN single point, with a search for lower electronic states, in the DFT code, 28 runs (175 to 177 atoms): 17 to 32 s each on one H100.", "PBEsol stresses of the perfect crystal, for its lattice, in the DFT code (1 atoms): 4 s on 16 vCPUs (AMD EPYC).", "PBEsol single point, with a search for lower electronic states, in the DFT code, 9 runs (175 to 177 atoms): 14 to 23 s each on one H100.", "RPBE stresses of the perfect crystal, for its lattice, in the DFT code (1 atoms): 4 s on 16 vCPUs (AMD EPYC).", "RPBE single point, with a search for lower electronic states, in the DFT code, 9 runs (175 to 177 atoms): 14 to 24 s each on one H100.", "PBEsol single point, with a search for lower electronic states, in the DFT code (176 atoms): 12 s on one H200.", "RPBE single point, with a search for lower electronic states, in the DFT code (176 atoms): 12 s on one H200.", "r²SCAN relaxations of forms, paths and saddles in the DFT code, 5 runs (107 to 108 atoms): 57 to 227 s each on 8 vCPUs (AMD EPYC).", "r²SCAN single point, with a search for lower electronic states, in the DFT code, 6 runs (107 to 108 atoms): 83 to 119 s each on 8 vCPUs (AMD EPYC).", "PBEsol single point, with a search for lower electronic states, in the DFT code, 5 runs (107 to 108 atoms): 39 to 53 s each on 8 vCPUs (AMD EPYC).", "RPBE single point, with a search for lower electronic states, in the DFT code, 5 runs (107 to 108 atoms): 44 to 50 s each on 8 vCPUs (AMD EPYC)."]}